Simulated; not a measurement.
{"formula": "C6H9N3OS", "space_group": "P2_1/c", "property": "refractive index and optical absorption", "method": {"name": "r²SCAN+rVV10 by independent particles, moved to HSE06's gap, without excitons, local fields, phonons or spin–orbit coupling", "program": "dft", "known_error": "In our tests on three crystals of molecules or rare-gas atoms the refractive index was 6 to 9% too high, partly because their relaxed cells are denser than the measured ones."}, "notes": ["Local fields, which are strong in a molecule or a molecular ion, would lower the index most along its bonds, and can halve the birefringence, though they hardly changed a carbonate's.", "The onsets rest on HSE06's gap, which is too narrow in such crystals, and leave out excitons, which lower a real edge and so take back much of that error, or reverse it. In our two tests, that gap lay 0.3 and 0.4 eV above the measured edge of absorption.", "The remaining notes are on the crystal's structure and ground state.", "In a crystal of molecules, the gap in r²SCAN+rVV10 was typically 35 to 45% narrower than by G₀W₀ in our tests."], "values": {"refractive_index_at_long_wavelengths": 1.82, "electronic_permittivity": 3.31, "refractive_index_at_589_nm": 1.88, "refractive_index_at_589_nm_by_polarisation": {"at 40° from a": 1.75, "along b": 1.84, "at 18° from c": 2.03}, "birefringence_at_long_wavelengths": 0.223, "birefringence_at_589_nm": 0.271, "abbe_number": 19, "onset_of_direct_absorption_at_1_per_μm_eV": 4.24, "onset_above_band_gap_eV": 0.0, "onset_of_direct_absorption_at_10_per_μm_eV": 4.28, "direct_absorption_at_589_nm_per_μm": 0, "efficiency_of_an_ideal_solar_cell_0.5_μm_thick_by_direct_absorption_percent": 0.0}, "structure": {"cell": {"a": 6.333, "b": 9.349, "c": 13.782, "beta": 112.24}, "sites": [["C", "4e", 0.0488, 0.1931, 0.2634], ["C", "4e", 0.2024, 0.6476, 0.0292], ["C", "4e", 0.279, 0.123, 0.0201], ["C", "4e", 0.3096, 0.241, 0.676], ["C", "4e", 0.3831, 0.2336, 0.0908], ["C", "4e", 0.4447, 0.6864, 0.9287], ["H", "4e", -0.001, 0.1963, 0.768], ["H", "4e", 0.0993, 0.6229, 0.2574], ["H", "4e", 0.0843, 0.5979, 0.958], ["H", "4e", 0.0665, 0.1021, 0.1273], ["H", "4e", 0.1721, 0.1616, 0.3403], ["H", "4e", 0.1129, 0.7276, 0.0567], ["H", "4e", 0.2709, 0.5664, 0.0902], ["H", "4e", 0.3994, 0.569, 0.8102], ["H", "4e", 0.4632, 0.6998, 0.5565], ["O", "4e", 0.3396, 0.578, 0.8708], ["N", "4e", 0.1438, 0.1769, 0.1833], ["N", "4e", 0.1883, 0.0328, 0.9609], ["N", "4e", 0.3827, 0.7189, 0.0075], ["S", "4e", 0.4235, 0.1076, 0.7661]], "relaxed_in": "r²SCAN+rVV10", "starting_structure": "a measured one from the Crystallography Open Database"}, "ground_state": {"method": "r²SCAN+rVV10", "program": "dft", "energy_above_hull_meV_per_atom": 190, "magnetic_order": "none"}, "notes_on_the_results": {"notes": ["Every transition is moved up by 0.78 eV, which makes the least direct gap 4.24 eV, as in HSE06. That is also its band gap.", "The transition across r²SCAN+rVV10's least direct gap, at Γ, is allowed: its Kane energy 2|p|²/m is 1.59 eV, as a mean over polarisations.", "Some polarisation reaches 1 per μm at 4.24 eV, and at 4.39 eV all of them do, a spread of 0.15 eV. The first polarisation lies at 10° from c and the last at 35° from a, 87° apart.", "Up to 11 eV, the mean ε₂, smoothed by 0.1 eV, has 6 peaks, of which the lowest in energy and the most prominent are 5.5 at 4.6 eV, 4.0 at 5.3 eV, 1.7 at 7.1 eV and 3.4 at 8.5 eV.", "The remaining notes are on the crystal's structure and ground state.", "Its volume ends 6% smaller than in the measured structure from which it began. The calculation leaves out thermal and zero-point expansion."]}, "run_times": {"this_property": ["HSE06 single point with band energies (80 atoms, 12 k-points, bands at 6 k-points): 48 s on 32 vCPUs (Intel Xeon).", "r²SCAN+rVV10 single point with independent-particle optics (80 atoms, 30 k-points, 307 bands, k·p interpolation between the k-points): 30 s on 16 vCPUs (AMD EPYC).", "r²SCAN+rVV10 single point with independent-particle optics (80 atoms, 30 k-points, 1 k-point for the optics, 110 empty bands): 19 s on 16 vCPUs (AMD EPYC).", "Together these used 39 vCPU-minutes."]}}